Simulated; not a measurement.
{"formula": "Ga2SbAs", "space_group": "I-42d", "property": "point defect", "of": {"defect": "Cr on Ga's site"}, "method": {"name": "HSE06 supercell at one k-point, with the atoms held where r²SCAN+rVV10 left them after a search in PBEsol, and corrected for its size", "program": "VASP 6.6.1, with our DFT code for the band gap and the permittivities, our DFT code for the step to the valence-band top, and pydefect 0.10.1 for the correction", "known_error": "Twelve levels of V to Ni in five semiconductors, none an oxide or halide, lay 0.2 eV too near the valence band on average and up to 0.75. Any check of this hybrid's levels against measurement, here or in the notes, used r²SCAN's step from the supercell's highest filled level to the valence-band top. None was repeated with the hybrid's own step, which is used here. That step is calculated in our DFT code, and is taken to be the same in VASP."}, "notes": ["Charges from +3 to −3 were calculated, in a supercell of 48 atoms whose images lie 11.0 Å apart. There, at one mean-value k-point, away from Γ, VASP relaxed 33 defect structures with PBEsol, and then, with r²SCAN+rVV10, the best at each charge that the defect held. A relaxation stops, often at its first step in the second functional, once it is predicted to gain under 4 meV more in the first or 8 meV in the second, and that gain is counted. One that runs out of steps may have up to 50 meV left. The size correction (after Kumagai and Oba) uses a static permittivity of 15.0 to 15.2 by axis.", "Where Cr has a partly filled d or f shell, its levels are less sure, since its structures and spins are r²SCAN's, and a hybrid too can misplace such a shell.", "Only the nearest neighbours are listed, so longer bonds may be left out.", "The remaining notes are on the crystal's structure and ground state.", "Without spin–orbit coupling, a narrow gap in r²SCAN+rVV10 of a compound of Sb, Te, Hg or Tl can be too wide as well as too narrow.", "With spin–orbit coupling a gap in r²SCAN+rVV10 is usually too narrow, so it needn't be nearer the real one than the gap without."], "structure": {"cell": {"a": 5.88, "c": 11.717}, "sites": [["Ga", "8d", 0.2749, 0.25, 0.125], ["Sb", "4a", 0, 0, 0], ["As", "4b", 0, 0, 0.5]], "relaxed_in": "r²SCAN+rVV10", "starting_structure": "a calculated one from the Alexandria database"}, "values": {"host_band_gap_eV": 1.07, "stable_charges": [0, -1], "transition_levels": [{"charges": "0/-1", "above_valence_band_eV": 0.42, "below_conduction_band_eV": 0.65}]}, "ground_state": {"method": "r²SCAN+rVV10", "program": "our DFT code", "energy_above_hull_meV_per_atom": 17, "magnetic_order": "none"}, "notes_on_the_results": {"notes": ["VASP then ran HSE06 on four of the defect's structures and on the perfect cell, with the atoms held. Those are the states that were stable in r²SCAN or might become so, and the hybrid hasn't tested any other charge. The valence-band top is the perfect cell's highest level, moved by HSE06's own step from its k-point to the true top, and the gap of 1.1 eV is HSE06's by our DFT code. These values leave out spin–orbit coupling, which narrows the ground state's gap by 0.15 eV. The step from the perfect cell's highest filled level to the valence-band top is 0.28 eV, by two HSE06 runs in our DFT code on r²SCAN+rVV10's structures: the perfect supercell at its one k-point, and the crystal's own cell on a k-mesh. Having only one k-point shifts that level, usually downwards through the exact exchange, and counting the step from it cancels that error.", "As the Fermi level rises through the gap, the defect's charge goes from 0 to −1. (0/−1) lies 0.42 eV above the valence-band top and 0.65 eV below the conduction-band bottom. No positive state was found to be stable in the gap (though the crossing (+1/0) lies only 0.05 eV inside the valence band).", "Counting from the valence-band top, the study from r²SCAN+rVV10's energies, in the same gap, has (0/−1) at 0.56 eV.", "At a charge of 0, with three unpaired electrons and 84% of the atoms' spin on one Cr, it has 2 As at 2.45 Å and 2 Sb at 2.66 Å, where Ga had 2 As at 2.46 Å and 2 Sb at 2.63 Å. At a charge of −1, with four unpaired electrons and 90% of the atoms' spin on one Cr, it has 2 As at 2.46 Å and 2 Sb at 2.67 Å, where Ga had 2 As at 2.46 Å and 2 Sb at 2.63 Å."]}, "run_times": {"this_property": ["Our DFT code, r²SCAN single point, 2 runs (8 atoms): 12 s (200 k-points) and 13 s (75 k-points) on 4 vCPUs.", "Our DFT code, r²SCAN single point with band energies, 3 runs (8 atoms): from 8 s (5×5×5 k-mesh, bands at 4 k-points) to 15 s (147 k-points, bands at 3 k-points) on 4 vCPUs (Intel Xeon), summing to 37 s.", "Our DFT code, HSE06 single point with band energies (8 atoms, 75 k-points, bands at 2 k-points): 61 s on 16 vCPUs (AMD EPYC).", "Our DFT code, r²SCAN DFPT Γ-point phonons, permittivity and Born charges with their ground state (8 atoms, 200 k-points, further k-points of its own for the field's response): 78 s on 16 vCPUs (AMD EPYC).", "pydefect, finite-size charge corrections, 37 runs: 2 to 4 s each on 4 vCPUs, summing to 80 s.", "Our DFT code, HSE06 single point of the perfect supercell for the step to the valence-band top (48 atoms, 1 k-point): 79 s on 16 vCPUs (Intel Xeon).", "Our DFT code, HSE06 single point with band edges for the step to the valence-band top (8 atoms, 125 k-points): 50 s on 16 vCPUs (Intel Xeon).", "Its runs, timed or not, include those on the perfect crystal, and the semilocal search for the defect's structures."]}}